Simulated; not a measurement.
{"series": "on several surfaces: first HfCl₄ binds at X–H and loses Cl as HCl; and in this step NH₃ replaces the grafted group's Cl with NH₂, releasing HCl", "what_changes": "the surface", "about": "These values are gathered from the members' own records, and the series may have further members that aren't given here. A pair of members is compared in the methods that have both. The methods disagree on it if two put it in opposite orders, each by more than any stated margin, and it's otherwise too close to tell if one is within that margin. Signs are counted likewise. A percentage is null where the mean size is within the margin. Agreement between methods doesn't show that they're right.", "quantities": [{"quantity": "the barrier from the lowest earlier minimum on the surface to the saddle, in eV", "methods_and_checks": ["Plane-wave PAW DFT on slabs in the DFT code, with no zero-point terms. A learned potential proposed the structures, r²SCAN+rVV10 converged them, and any other method is a single point on those. This sort of step missed our check against measurements. Against 4 measured apparent activation energies, of silanes with silica's OH and of water with Al–CH₃, with zero-point terms added, r²SCAN+rVV10 was off by 0.27 eV on average (31% of their mean size), and too low in 2. On the same structures the error was 0.26 eV (30%) in HSE06-D3(BJ), 0.28 eV (33%) in rev-vdW-DF2, 0.48 eV (56%) in RPBE. Of 5 differences over 0.3 eV between those cases, r²SCAN+rVV10 had the right sign in 3, and was off by 0.45 eV (55%) on average. One reference was measured in supercritical CO₂, and one is our slope through two measured rates. No barrier of a metal precursor, or on a nitride, was checked. As a rough test of energies, one molecule's ligand exchanges in r²SCAN+rVV10 released this share of a whole cycle's measured heat, which includes the film's condensation: 72% for Al₂O₃. RPBE has no dispersion term, so can put a state that dispersion binds, as it does a large adsorbed molecule, far too high. The methods' agreement is therefore also counted without it."], "members": [{"member": "α-cristobalite SiO₂(101) with 4.9 single silanols per nm²", "note": "Its own record lists a doubt. Its saddle is very loose, or another motion's.", "r²SCAN+rVV10": 1.9, "HSE06-D3(BJ)": 1.84, "rev-vdW-DF2": 1.77, "RPBE": 1.51, "ωB97M-V": 1.91}, {"member": "β-Si₃N₄(0001) with 6.0 NH₂ and 6.0 NH per nm²", "r²SCAN+rVV10": 1.36, "HSE06-D3(BJ)": 1.45, "rev-vdW-DF2": 1.38, "RPBE": 1.47, "ωB97M-V": 1.34}], "agreement": {"margin": 0.03, "all methods but RPBE": {"on_each_member's_sign": {"agree": 2, "disagree": 0}, "on_each_pair's_order": {"agree": 1, "disagree": 0}}, "all methods": {"on_each_member's_sign": {"agree": 2, "disagree": 0}, "on_each_pair's_order": {"agree": 1, "disagree": 0}}, "HSE06-D3(BJ) against r²SCAN+rVV10": {"on_each_member's_sign": {"agree": 2, "disagree": 0}, "on_each_pair's_order": {"agree": 1, "disagree": 0}, "mean_difference": 0.015, "mean_absolute_difference_as_percent_of_the_mean_size": 4.6, "mean_absolute_difference_in_changes_between_members_as_percent_of_their_mean_size": 27.8}, "rev-vdW-DF2 against r²SCAN+rVV10": {"on_each_member's_sign": {"agree": 2, "disagree": 0}, "on_each_pair's_order": {"agree": 1, "disagree": 0}, "mean_difference": -0.055, "mean_absolute_difference_as_percent_of_the_mean_size": 4.6, "mean_absolute_difference_in_changes_between_members_as_percent_of_their_mean_size": 27.8}, "ωB97M-V against r²SCAN+rVV10": {"on_each_member's_sign": {"agree": 2, "disagree": 0}, "on_each_pair's_order": {"agree": 1, "disagree": 0}, "mean_difference": -0.005, "mean_absolute_difference_as_percent_of_the_mean_size": 0.9, "mean_absolute_difference_in_changes_between_members_as_percent_of_their_mean_size": 5.6}, "RPBE against r²SCAN+rVV10": {"on_each_member's_sign": {"agree": 2, "disagree": 0}, "on_each_pair's_order": {"agree": 1, "disagree": 0}, "mean_difference": -0.14, "mean_absolute_difference_as_percent_of_the_mean_size": 15.3, "mean_absolute_difference_in_changes_between_members_as_percent_of_their_mean_size": 92.6}}}, {"quantity": "the largest rise on the whole way from the reactants to the products, any desorption included, in eV", "methods_and_checks": ["Plane-wave PAW DFT on slabs in the DFT code, with no zero-point terms. A learned potential proposed the structures, r²SCAN+rVV10 converged them, and any other method is a single point on those. This sort of step missed our check against measurements. Against 4 measured apparent activation energies, of silanes with silica's OH and of water with Al–CH₃, with zero-point terms added, r²SCAN+rVV10 was off by 0.27 eV on average (31% of their mean size), and too low in 2. On the same structures the error was 0.26 eV (30%) in HSE06-D3(BJ), 0.28 eV (33%) in rev-vdW-DF2, 0.48 eV (56%) in RPBE. Of 5 differences over 0.3 eV between those cases, r²SCAN+rVV10 had the right sign in 3, and was off by 0.45 eV (55%) on average. One reference was measured in supercritical CO₂, and one is our slope through two measured rates. No barrier of a metal precursor, or on a nitride, was checked. As a rough test of energies, one molecule's ligand exchanges in r²SCAN+rVV10 released this share of a whole cycle's measured heat, which includes the film's condensation: 72% for Al₂O₃. RPBE has no dispersion term, so can put a state that dispersion binds, as it does a large adsorbed molecule, far too high. The methods' agreement is therefore also counted without it."], "members": [{"member": "α-cristobalite SiO₂(101) with 4.9 single silanols per nm²", "note": "Its own record lists a doubt.", "r²SCAN+rVV10": 2.15, "HSE06-D3(BJ)": 2.1, "rev-vdW-DF2": 1.99, "RPBE": 1.51, "ωB97M-V": 2.14}, {"member": "β-Si₃N₄(0001) with 6.0 NH₂ and 6.0 NH per nm²", "r²SCAN+rVV10": 1.73, "HSE06-D3(BJ)": 1.79, "rev-vdW-DF2": 1.65, "RPBE": 1.47, "ωB97M-V": 1.71}], "agreement": {"margin": 0.03, "all methods but RPBE": {"on_each_member's_sign": {"agree": 2, "disagree": 0}, "on_each_pair's_order": {"agree": 1, "disagree": 0}}, "all methods": {"on_each_member's_sign": {"agree": 2, "disagree": 0}, "on_each_pair's_order": {"agree": 1, "disagree": 0}}, "HSE06-D3(BJ) against r²SCAN+rVV10": {"on_each_member's_sign": {"agree": 2, "disagree": 0}, "on_each_pair's_order": {"agree": 1, "disagree": 0}, "mean_difference": 0.005, "mean_absolute_difference_as_percent_of_the_mean_size": 2.8, "mean_absolute_difference_in_changes_between_members_as_percent_of_their_mean_size": 26.2}, "rev-vdW-DF2 against r²SCAN+rVV10": {"on_each_member's_sign": {"agree": 2, "disagree": 0}, "on_each_pair's_order": {"agree": 1, "disagree": 0}, "mean_difference": -0.12, "mean_absolute_difference_as_percent_of_the_mean_size": 6.2, "mean_absolute_difference_in_changes_between_members_as_percent_of_their_mean_size": 19.0}, "ωB97M-V against r²SCAN+rVV10": {"on_each_member's_sign": {"agree": 2, "disagree": 0}, "on_each_pair's_order": {"agree": 1, "disagree": 0}, "mean_difference": -0.015, "mean_absolute_difference_as_percent_of_the_mean_size": 0.8, "mean_absolute_difference_in_changes_between_members_as_percent_of_their_mean_size": 2.4}, "RPBE against r²SCAN+rVV10": {"on_each_member's_sign": {"agree": 2, "disagree": 0}, "on_each_pair's_order": {"agree": 1, "disagree": 0}, "mean_difference": -0.45, "mean_absolute_difference_as_percent_of_the_mean_size": 23.2, "mean_absolute_difference_in_changes_between_members_as_percent_of_their_mean_size": 90.5}}}, {"quantity": "the saddle's energy from the gas, in eV", "methods_and_checks": ["Plane-wave PAW DFT on slabs in the DFT code, with no zero-point terms. A learned potential proposed the structures, r²SCAN+rVV10 converged them, and any other method is a single point on those. This sort of step missed our check against measurements. Against 4 measured apparent activation energies, of silanes with silica's OH and of water with Al–CH₃, with zero-point terms added, r²SCAN+rVV10 was off by 0.27 eV on average (31% of their mean size), and too low in 2. On the same structures the error was 0.26 eV (30%) in HSE06-D3(BJ), 0.28 eV (33%) in rev-vdW-DF2, 0.48 eV (56%) in RPBE. Of 5 differences over 0.3 eV between those cases, r²SCAN+rVV10 had the right sign in 3, and was off by 0.45 eV (55%) on average. One reference was measured in supercritical CO₂, and one is our slope through two measured rates. No barrier of a metal precursor, or on a nitride, was checked. As a rough test of energies, one molecule's ligand exchanges in r²SCAN+rVV10 released this share of a whole cycle's measured heat, which includes the film's condensation: 72% for Al₂O₃. RPBE has no dispersion term, so can put a state that dispersion binds, as it does a large adsorbed molecule, far too high. The methods' agreement is therefore also counted without it."], "members": [{"member": "α-cristobalite SiO₂(101) with 4.9 single silanols per nm²", "note": "Its own record lists a doubt. Its saddle is very loose, or another motion's.", "r²SCAN+rVV10": 0.66, "HSE06-D3(BJ)": 0.63, "rev-vdW-DF2": 0.63, "RPBE": 0.77, "ωB97M-V": 0.66}, {"member": "β-Si₃N₄(0001) with 6.0 NH₂ and 6.0 NH per nm²", "r²SCAN+rVV10": 0.84, "HSE06-D3(BJ)": 0.9, "rev-vdW-DF2": 0.88, "RPBE": 1.28, "ωB97M-V": 0.85}], "agreement": {"margin": 0.03, "all methods but RPBE": {"on_each_member's_sign": {"agree": 2, "disagree": 0}, "on_each_pair's_order": {"agree": 1, "disagree": 0}}, "all methods": {"on_each_member's_sign": {"agree": 2, "disagree": 0}, "on_each_pair's_order": {"agree": 1, "disagree": 0}}, "HSE06-D3(BJ) against r²SCAN+rVV10": {"on_each_member's_sign": {"agree": 2, "disagree": 0}, "on_each_pair's_order": {"agree": 1, "disagree": 0}, "mean_difference": 0.015, "mean_absolute_difference_as_percent_of_the_mean_size": 6.0, "mean_absolute_difference_in_changes_between_members_as_percent_of_their_mean_size": 50.0}, "rev-vdW-DF2 against r²SCAN+rVV10": {"on_each_member's_sign": {"agree": 2, "disagree": 0}, "on_each_pair's_order": {"agree": 1, "disagree": 0}, "mean_difference": 0.005, "mean_absolute_difference_as_percent_of_the_mean_size": 4.7, "mean_absolute_difference_in_changes_between_members_as_percent_of_their_mean_size": 38.9}, "ωB97M-V against r²SCAN+rVV10": {"on_each_member's_sign": {"agree": 2, "disagree": 0}, "on_each_pair's_order": {"agree": 1, "disagree": 0}, "mean_difference": 0.005, "mean_absolute_difference_as_percent_of_the_mean_size": 0.7, "mean_absolute_difference_in_changes_between_members_as_percent_of_their_mean_size": 5.6}, "RPBE against r²SCAN+rVV10": {"on_each_member's_sign": {"agree": 2, "disagree": 0}, "on_each_pair's_order": {"agree": 1, "disagree": 0}, "mean_difference": 0.275, "mean_absolute_difference_as_percent_of_the_mean_size": 36.7, "mean_absolute_difference_in_changes_between_members_as_percent_of_their_mean_size": 183.3}}}, {"quantity": "the adsorption energy, in eV", "methods_and_checks": ["Plane-wave PAW DFT on slabs in the DFT code, with no zero-point terms. A learned potential proposed the structures, r²SCAN+rVV10 converged them, and any other method is a single point on those. This sort of step missed our check against measurements. Against 4 measured apparent activation energies, of silanes with silica's OH and of water with Al–CH₃, with zero-point terms added, r²SCAN+rVV10 was off by 0.27 eV on average (31% of their mean size), and too low in 2. On the same structures the error was 0.26 eV (30%) in HSE06-D3(BJ), 0.28 eV (33%) in rev-vdW-DF2, 0.48 eV (56%) in RPBE. Of 5 differences over 0.3 eV between those cases, r²SCAN+rVV10 had the right sign in 3, and was off by 0.45 eV (55%) on average. One reference was measured in supercritical CO₂, and one is our slope through two measured rates. No barrier of a metal precursor, or on a nitride, was checked. As a rough test of energies, one molecule's ligand exchanges in r²SCAN+rVV10 released this share of a whole cycle's measured heat, which includes the film's condensation: 72% for Al₂O₃. RPBE has no dispersion term, so can put a state that dispersion binds, as it does a large adsorbed molecule, far too high. The methods' agreement is therefore also counted without it."], "members": [{"member": "α-cristobalite SiO₂(101) with 4.9 single silanols per nm²", "note": "Its own record lists a doubt.", "r²SCAN+rVV10": -1.25, "HSE06-D3(BJ)": -1.22, "rev-vdW-DF2": -1.15, "RPBE": -0.74, "ωB97M-V": -1.25}, {"member": "β-Si₃N₄(0001) with 6.0 NH₂ and 6.0 NH per nm²", "r²SCAN+rVV10": -0.52, "HSE06-D3(BJ)": -0.55, "rev-vdW-DF2": -0.51, "RPBE": -0.19, "ωB97M-V": -0.49}], "agreement": {"margin": 0.03, "all methods but RPBE": {"on_each_member's_sign": {"agree": 2, "disagree": 0}, "on_each_pair's_order": {"agree": 1, "disagree": 0}}, "all methods": {"on_each_member's_sign": {"agree": 2, "disagree": 0}, "on_each_pair's_order": {"agree": 1, "disagree": 0}}, "HSE06-D3(BJ) against r²SCAN+rVV10": {"on_each_member's_sign": {"agree": 2, "disagree": 0}, "on_each_pair's_order": {"agree": 1, "disagree": 0}, "mean_difference": 0.0, "mean_absolute_difference_as_percent_of_the_mean_size": 3.4, "mean_absolute_difference_in_changes_between_members_as_percent_of_their_mean_size": 8.2}, "rev-vdW-DF2 against r²SCAN+rVV10": {"on_each_member's_sign": {"agree": 2, "disagree": 0}, "on_each_pair's_order": {"agree": 1, "disagree": 0}, "mean_difference": 0.055, "mean_absolute_difference_as_percent_of_the_mean_size": 6.2, "mean_absolute_difference_in_changes_between_members_as_percent_of_their_mean_size": 12.3}, "ωB97M-V against r²SCAN+rVV10": {"on_each_member's_sign": {"agree": 2, "disagree": 0}, "on_each_pair's_order": {"agree": 1, "disagree": 0}, "mean_difference": 0.015, "mean_absolute_difference_as_percent_of_the_mean_size": 1.7, "mean_absolute_difference_in_changes_between_members_as_percent_of_their_mean_size": 4.1}, "RPBE against r²SCAN+rVV10": {"on_each_member's_sign": {"agree": 2, "disagree": 0}, "on_each_pair's_order": {"agree": 1, "disagree": 0}, "mean_difference": 0.42, "mean_absolute_difference_as_percent_of_the_mean_size": 47.5, "mean_absolute_difference_in_changes_between_members_as_percent_of_their_mean_size": 24.7}}}, {"quantity": "the reaction energy, in eV", "methods_and_checks": ["Plane-wave PAW DFT on slabs in the DFT code, with no zero-point terms. A learned potential proposed the structures, r²SCAN+rVV10 converged them, and any other method is a single point on those. This sort of step missed our check against measurements. Against 4 measured apparent activation energies, of silanes with silica's OH and of water with Al–CH₃, with zero-point terms added, r²SCAN+rVV10 was off by 0.27 eV on average (31% of their mean size), and too low in 2. On the same structures the error was 0.26 eV (30%) in HSE06-D3(BJ), 0.28 eV (33%) in rev-vdW-DF2, 0.48 eV (56%) in RPBE. Of 5 differences over 0.3 eV between those cases, r²SCAN+rVV10 had the right sign in 3, and was off by 0.45 eV (55%) on average. One reference was measured in supercritical CO₂, and one is our slope through two measured rates. No barrier of a metal precursor, or on a nitride, was checked. As a rough test of energies, one molecule's ligand exchanges in r²SCAN+rVV10 released this share of a whole cycle's measured heat, which includes the film's condensation: 72% for Al₂O₃. RPBE has no dispersion term, so can put a state that dispersion binds, as it does a large adsorbed molecule, far too high. The methods' agreement is therefore also counted without it."], "members": [{"member": "α-cristobalite SiO₂(101) with 4.9 single silanols per nm²", "note": "Its own record lists a doubt.", "r²SCAN+rVV10": 0.82, "HSE06-D3(BJ)": 0.83, "rev-vdW-DF2": 0.77, "RPBE": 0.73, "ωB97M-V": 0.82}, {"member": "β-Si₃N₄(0001) with 6.0 NH₂ and 6.0 NH per nm²", "r²SCAN+rVV10": 1.21, "HSE06-D3(BJ)": 1.24, "rev-vdW-DF2": 1.14, "RPBE": 1.19, "ωB97M-V": 1.22}], "agreement": {"margin": 0.03, "all methods but RPBE": {"on_each_member's_sign": {"agree": 2, "disagree": 0}, "on_each_pair's_order": {"agree": 1, "disagree": 0}}, "all methods": {"on_each_member's_sign": {"agree": 2, "disagree": 0}, "on_each_pair's_order": {"agree": 1, "disagree": 0}}, "HSE06-D3(BJ) against r²SCAN+rVV10": {"on_each_member's_sign": {"agree": 2, "disagree": 0}, "on_each_pair's_order": {"agree": 1, "disagree": 0}, "mean_difference": 0.02, "mean_absolute_difference_as_percent_of_the_mean_size": 2.0, "mean_absolute_difference_in_changes_between_members_as_percent_of_their_mean_size": 5.1}, "rev-vdW-DF2 against r²SCAN+rVV10": {"on_each_member's_sign": {"agree": 2, "disagree": 0}, "on_each_pair's_order": {"agree": 1, "disagree": 0}, "mean_difference": -0.06, "mean_absolute_difference_as_percent_of_the_mean_size": 5.9, "mean_absolute_difference_in_changes_between_members_as_percent_of_their_mean_size": 5.1}, "ωB97M-V against r²SCAN+rVV10": {"on_each_member's_sign": {"agree": 2, "disagree": 0}, "on_each_pair's_order": {"agree": 1, "disagree": 0}, "mean_difference": 0.005, "mean_absolute_difference_as_percent_of_the_mean_size": 0.5, "mean_absolute_difference_in_changes_between_members_as_percent_of_their_mean_size": 2.6}, "RPBE against r²SCAN+rVV10": {"on_each_member's_sign": {"agree": 2, "disagree": 0}, "on_each_pair's_order": {"agree": 1, "disagree": 0}, "mean_difference": -0.055, "mean_absolute_difference_as_percent_of_the_mean_size": 5.4, "mean_absolute_difference_in_changes_between_members_as_percent_of_their_mean_size": 17.9}}}]}